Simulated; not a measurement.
{"material": "Al₀.₉₃₇₅Ga₀.₀₆₂₅N/In₀.₁₂₅Al₀.₆₂₅Ga₀.₂₅N on AlN(10−10)", "family": "junctions of wurtzite nitrides and oxides", "design": {"substrate": "AlN", "face": "10-10", "first": "Al0.9375Ga0.0625N", "second": "In0.125Al0.625Ga0.25N"}, "junction": "Al₀.₉₃₇₅Ga₀.₀₆₂₅N/In₀.₁₂₅Al₀.₆₂₅Ga₀.₂₅N on AlN(10−10)", "substrate": "AlN", "face": "10-10", "method": "VASP. Each layer is strained to the substrate's lattice and relaxed in r²SCAN+rVV10. Its band edges are HSE06's, plus the shift that spin–orbit coupling gives the valence edge in r²SCAN. A superlattice of the two, relaxed in r²SCAN, lines them up. An alloy's conduction edge is the centre of its lowest unfolded valley.", "check_against_measurements": {"summary": "Against ten measured wurtzite junctions, all with GaN or ZnO as one side, changes in the barrier for holes were worse than predicting none. That comes from ScAlN on GaN, which missed a second-hand value (Jin et al., 2020, as quoted by Lonergan et al., 2026) by 0.79 eV. Our DFT code gives the same barrier within 0.01, and the cause is unchecked. Scandium was left out of these rules after that was seen. The other nine missed by 0.07 on average, where their measured barriers average only 0.11 and none is over 0.25, so they miss the bar too. Of four barriers for electrons, two came out at about half the measured value, and one at over twice it. Larger barriers are unchecked, and the gaps weren't scored.", "properties": {"barrier for electrons": {"bar": "missed, with only four measured junctions against the six needed, which were 0.18 eV off on barriers that average 0.33", "least_change_taken_as_resolved": "0.35 eV"}, "barrier for holes": {"bar": "missed, with an error in a change of 0.25 eV, or 0.09 without one junction with scandium, where predicting no change has 0.17 and the bar is half of that", "least_change_taken_as_resolved": "0.35 eV"}}, "failed": {"barrier for holes, counting one junction with scandium, which was then left out of the family": "an error in a change of 0.25 eV, against a bar of 0.09 and 0.17 for predicting no change"}}, "limits": "The atoms are at rest and the interfaces abrupt. Each layer is taken as coherent and uniform, whether or not it could be grown so. This method's gaps are mostly too small, by up to about 0.3 eV in cubic III–V compounds, 0.5 in cubic II–VI ones and 0.9 in ZnO, so it can close a narrow gap that is really open. An alloy's small cell can split its top valence bands without any strain, which lifts its valence edge. The small cell also mixes the valleys, so the conduction edge can lie 0.3 eV above the cell's lowest level, and is then uncertain by about 0.1.", "definition": "A barrier is the step in energy that a carrier meets in passing from the first layer into the second, as the mean of the superlattice's two interfaces. For electrons it is the second layer's conduction edge less the first's, and for holes the first layer's valence edge less the second's.", "barriers_eV": {"HSE06": {"electrons": -0.92, "holes": -0.554}, "HSE06 with spin–orbit coupling": {"electrons": -0.92, "holes": -0.554}}, "alignment_as_calculated": "of type I, with both carriers in the second layer", "first_layer": {"material": "Al0.9375Ga0.0625N", "cell": "one special quasirandom structure of 32 atoms", "unstrained_a_by_Vegards_law_A": 3.107, "mean_strain_in_plane_percent": -0.21, "strain_along_growth_axis_percent": 0.12, "mean_tensile_stress_in_plane_GPa": -1.0, "mean_bond_lengths_A": {"Al–N": 1.887, "Ga–N": 1.938}, "band_gap_eV": {"HSE06": 5.458, "HSE06 with spin–orbit coupling": 5.458}, "HSE06_valleys_above_conduction_edge_eV": {"Γ": [0.0], "U": [0.78, 0.79, 0.78], "K": [0.89], "M": [1.6, 1.64, 1.6]}, "r2SCAN_splitting_of_top_two_valence_bands_by_strain_and_the_cells_low_symmetry_eV": 0.182, "structure_before_relaxing": {"cell_A": [[9.94, 0.0, 0.0], [0.0, 6.204, 0.0], [0.0, -3.102, 5.388]], "symbols": ["Al", "N", "Al", "N", "Al", "N", "Al", "N", "Al", "N", "Al", "N", "Al", "N", "Al", "N", "Al", "N", "Al", "N", "Al", "N", "Al", "N", "Al", "N", "Al", "N", "Al", "N", "Ga", "N"], "positions_A": [[1.242, -0.0, 1.796], [3.106, -0.0, 1.796], [3.728, 1.551, 0.898], [0.621, 1.551, 0.898], [1.242, -1.551, 4.49], [3.106, -1.551, 4.49], [3.728, -0.0, 3.592], [0.621, -0.0, 3.592], [1.242, 3.102, 1.796], [3.106, 3.102, 1.796], [3.728, 4.653, 0.898], [0.621, 4.653, 0.898], [1.242, 1.551, 4.49], [3.106, 1.551, 4.49], [3.728, 3.102, 3.592], [0.621, 3.102, 3.592], [6.212, -0.0, 1.796], [8.076, -0.0, 1.796], [8.698, 1.551, 0.898], [5.591, 1.551, 0.898], [6.212, -1.551, 4.49], [8.076, -1.551, 4.49], [8.698, -0.0, 3.592], [5.591, -0.0, 3.592], [6.212, 3.102, 1.796], [8.076, 3.102, 1.796], [8.698, 4.653, 0.898], [5.591, 4.653, 0.898], [6.212, 1.551, 4.49], [8.076, 1.551, 4.49], [8.698, 3.102, 3.592], [5.591, 3.102, 3.592]]}, "structure_after_relaxing": {"cell_A": [[9.94, 0.0, 0.0], [0.0, 6.204, 0.0], [0.0, -3.102, 5.388]], "symbols": ["Al", "N", "Al", "N", "Al", "N", "Al", "N", "Al", "N", "Al", "N", "Al", "N", "Al", "N", "Al", "N", "Al", "N", "Al", "N", "Al", "N", "Al", "N", "Al", "N", "Al", "N", "Ga", "N"], "positions_A": [[1.224, 0.0, 1.797], [3.119, 0.0, 1.798], [3.711, 1.549, 0.899], [0.638, 1.552, 0.896], [1.237, -1.545, 4.494], [3.13, -1.548, 4.493], [3.711, 0.0, 3.59], [0.638, 0.0, 3.591], [1.237, 3.102, 1.789], [3.13, 3.102, 1.794], [3.711, 4.655, 0.899], [0.638, 4.652, 0.896], [1.237, 1.545, 4.494], [3.13, 1.548, 4.493], [3.707, 3.102, 3.592], [0.698, 3.102, 3.59], [6.195, 0.0, 1.796], [8.096, 0.0, 1.798], [8.681, 1.55, 0.898], [5.603, 1.548, 0.898], [6.183, -1.549, 4.492], [8.073, -1.517, 4.511], [8.681, -0.0, 3.591], [5.603, 0.0, 3.587], [6.183, 3.102, 1.794], [8.073, 3.102, 1.758], [8.681, 4.654, 0.898], [5.603, 4.656, 0.898], [6.183, 1.549, 4.492], [8.073, 1.517, 4.511], [8.687, 3.102, 3.591], [5.606, 3.102, 3.59]]}}, "second_layer": {"material": "In0.125Al0.625Ga0.25N", "cell": "one special quasirandom structure of 32 atoms", "unstrained_a_by_Vegards_law_A": 3.177, "mean_strain_in_plane_percent": -2.61, "strain_along_growth_axis_percent": 1.92, "mean_tensile_stress_in_plane_GPa": -10.8, "mean_bond_lengths_A": {"Al–N": 1.884, "Ga–N": 1.931, "In–N": 2.075}, "band_gap_eV": {"HSE06": 3.983, "HSE06 with spin–orbit coupling": 3.983}, "HSE06_valleys_above_conduction_edge_eV": {"Γ": [0.0], "U": [1.54, 1.78, 1.55], "M": [2.02, 2.66, 2.01], "K": [2.15]}, "r2SCAN_splitting_of_top_two_valence_bands_by_strain_and_the_cells_low_symmetry_eV": 0.134, "structure_before_relaxing": {"cell_A": [[9.94, 0.0, 0.0], [0.0, 6.204, 0.0], [0.0, -3.102, 5.591]], "symbols": ["In", "N", "Al", "N", "Al", "N", "Al", "N", "Ga", "N", "Al", "N", "Al", "N", "Al", "N", "Al", "N", "Ga", "N", "Ga", "N", "Al", "N", "Al", "N", "In", "N", "Ga", "N", "Al", "N"], "positions_A": [[1.242, -0.0, 1.864], [3.106, -0.0, 1.864], [3.728, 1.551, 0.932], [0.621, 1.551, 0.932], [1.242, -1.551, 4.659], [3.106, -1.551, 4.659], [3.728, -0.0, 3.727], [0.621, -0.0, 3.727], [1.242, 3.102, 1.864], [3.106, 3.102, 1.864], [3.728, 4.653, 0.932], [0.621, 4.653, 0.932], [1.242, 1.551, 4.659], [3.106, 1.551, 4.659], [3.728, 3.102, 3.727], [0.621, 3.102, 3.727], [6.212, -0.0, 1.864], [8.076, -0.0, 1.864], [8.698, 1.551, 0.932], [5.591, 1.551, 0.932], [6.212, -1.551, 4.659], [8.076, -1.551, 4.659], [8.698, -0.0, 3.727], [5.591, -0.0, 3.727], [6.212, 3.102, 1.864], [8.076, 3.102, 1.864], [8.698, 4.653, 0.932], [5.591, 4.653, 0.932], [6.212, 1.551, 4.659], [8.076, 1.551, 4.659], [8.698, 3.102, 3.727], [5.591, 3.102, 3.727]]}, "structure_after_relaxing": {"cell_A": [[9.94, 0.0, 0.0], [0.0, 6.204, 0.0], [0.0, -3.102, 5.608]], "symbols": ["In", "N", "Al", "N", "Al", "N", "Al", "N", "Ga", "N", "Al", "N", "Al", "N", "Al", "N", "Al", "N", "Ga", "N", "Ga", "N", "Al", "N", "Al", "N", "In", "N", "Ga", "N", "Al", "N"], "positions_A": [[1.264, 0.031, 1.929], [3.363, -0.001, 1.885], [3.755, 1.556, 0.904], [0.594, 1.646, 0.825], [1.213, -1.542, 4.688], [3.112, -1.55, 4.692], [3.736, -0.012, 3.747], [0.575, 0.007, 3.886], [1.273, 3.09, 1.877], [3.211, 3.088, 1.879], [3.746, 4.637, 0.905], [0.784, 4.574, 0.819], [1.269, 1.548, 4.666], [3.157, 1.543, 4.671], [3.682, 3.106, 3.73], [0.652, 3.102, 3.753], [6.125, 0.011, 1.89], [8.005, 0.087, 2.003], [8.614, 1.564, 0.942], [5.617, 1.558, 0.928], [6.187, -1.564, 4.672], [8.117, -1.564, 4.656], [8.64, 0.005, 3.751], [5.583, -0.016, 3.701], [6.139, 3.088, 1.893], [7.992, 3.018, 2.013], [8.632, 4.643, 0.907], [5.635, 4.643, 0.935], [6.149, 1.56, 4.646], [8.059, 1.565, 4.532], [8.683, 3.098, 3.727], [5.536, 3.114, 3.682]]}}, "superlattice_before_relaxing": {"cell_A": [[9.94, 0.0, 0.0], [0.0, 6.204, 0.0], [0.0, 0.0, 21.993]], "symbols": ["Al", "N", "Al", "N", "Al", "N", "Al", "N", "Al", "N", "Al", "N", "Al", "N", "Al", "N", "Al", "N", "Al", "N", "Al", "N", "Al", "N", "Al", "N", "Al", "N", "Al", "N", "Ga", "N", "Al", "N", "Al", "N", "Al", "N", "Al", "N", "Al", "N", "Al", "N", "Al", "N", "Al", "N", "Al", "N", "Al", "N", "Al", "N", "Al", "N", "Al", "N", "Al", "N", "Al", "N", "Ga", "N", "In", "N", "Al", "N", "Al", "N", "Al", "N", "Ga", "N", "Al", "N", "Al", "N", "Al", "N", "Al", "N", "Ga", "N", "Ga", "N", "Al", "N", "Al", "N", "In", "N", "Ga", "N", "Al", "N", "In", "N", "Al", "N", "Al", "N", "Al", "N", "Ga", "N", "Al", "N", "Al", "N", "Al", "N", "Al", "N", "Ga", "N", "Ga", "N", "Al", "N", "Al", "N", "In", "N", "Ga", "N", "Al", "N"], "positions_A": [[1.224, 0.0, 1.797], [3.119, 0.0, 1.798], [3.711, 1.549, 0.899], [0.638, 1.552, 0.896], [1.237, 4.659, 4.494], [3.13, 4.656, 4.493], [3.711, 0.0, 3.59], [0.638, 0.0, 3.591], [1.237, 3.102, 1.789], [3.13, 3.102, 1.794], [3.711, 4.655, 0.899], [0.638, 4.652, 0.896], [1.237, 1.545, 4.494], [3.13, 1.548, 4.493], [3.707, 3.102, 3.592], [0.698, 3.102, 3.59], [6.195, 0.0, 1.796], [8.096, 0.0, 1.798], [8.681, 1.55, 0.898], [5.603, 1.548, 0.898], [6.183, 4.655, 4.492], [8.073, 4.687, 4.511], [8.681, 0.0, 3.591], [5.603, 0.0, 3.587], [6.183, 3.102, 1.794], [8.073, 3.102, 1.758], [8.681, 4.654, 0.898], [5.603, 4.656, 0.898], [6.183, 1.549, 4.492], [8.073, 1.517, 4.511], [8.687, 3.102, 3.591], [5.606, 3.102, 3.59], [1.224, 3.102, 7.185], [3.119, 3.102, 7.186], [3.711, 4.651, 6.287], [0.638, 4.654, 6.284], [1.237, 1.557, 9.882], [3.13, 1.554, 9.881], [3.711, 3.102, 8.978], [0.638, 3.102, 8.979], [1.237, 0.0, 7.177], [3.13, 0.0, 7.182], [3.711, 1.553, 6.287], [0.638, 1.55, 6.284], [1.237, 4.647, 9.882], [3.13, 4.65, 9.881], [3.707, 0.0, 8.98], [0.698, 0.0, 8.978], [6.195, 3.102, 7.184], [8.096, 3.102, 7.186], [8.681, 4.652, 6.286], [5.603, 4.65, 6.286], [6.183, 1.553, 9.88], [8.073, 1.585, 9.899], [8.681, 3.102, 8.979], [5.603, 3.102, 8.975], [6.183, 0.0, 7.182], [8.073, 0.0, 7.146], [8.681, 1.552, 6.286], [5.603, 1.554, 6.286], [6.183, 4.651, 9.88], [8.073, 4.619, 9.899], [8.687, 6.204, 8.979], [5.606, 0.0, 8.979], [1.264, 0.031, 12.705], [3.363, 6.203, 12.661], [3.755, 1.556, 11.68], [0.594, 1.646, 11.601], [1.213, 4.662, 15.464], [3.112, 4.654, 15.468], [3.736, 6.192, 14.523], [0.575, 0.007, 14.662], [1.273, 3.09, 12.653], [3.211, 3.088, 12.655], [3.746, 4.637, 11.681], [0.784, 4.574, 11.595], [1.269, 1.548, 15.442], [3.157, 1.543, 15.447], [3.682, 3.106, 14.506], [0.652, 3.102, 14.529], [6.125, 0.011, 12.666], [8.005, 0.087, 12.779], [8.614, 1.564, 11.718], [5.617, 1.558, 11.704], [6.187, 4.64, 15.448], [8.117, 4.64, 15.432], [8.64, 0.005, 14.527], [5.583, 6.188, 14.477], [6.139, 3.088, 12.669], [7.992, 3.018, 12.789], [8.632, 4.643, 11.683], [5.635, 4.643, 11.711], [6.149, 1.56, 15.423], [8.059, 1.565, 15.308], [8.683, 3.098, 14.503], [5.536, 3.114, 14.458], [1.264, 3.133, 18.313], [3.363, 3.101, 18.27], [3.755, 4.658, 17.288], [0.594, 4.748, 17.21], [1.213, 1.56, 21.073], [3.112, 1.552, 21.077], [3.736, 3.09, 20.131], [0.575, 3.109, 20.271], [1.273, 6.192, 18.262], [3.211, 6.19, 18.264], [3.746, 1.535, 17.29], [0.784, 1.472, 17.203], [1.269, 4.65, 21.051], [3.157, 4.645, 21.055], [3.682, 0.004, 20.115], [0.652, 6.204, 20.137], [6.125, 3.113, 18.274], [8.005, 3.189, 18.387], [8.614, 4.666, 17.326], [5.617, 4.66, 17.312], [6.187, 1.538, 21.056], [8.117, 1.538, 21.04], [8.64, 3.107, 20.136], [5.583, 3.086, 20.086], [6.139, 6.19, 18.278], [7.992, 6.12, 18.397], [8.632, 1.541, 17.291], [5.635, 1.541, 17.32], [6.149, 4.662, 21.031], [8.059, 4.667, 20.917], [8.683, 6.2, 20.112], [5.536, 0.012, 20.067]]}, "superlattice_after_relaxing": {"cell_A": [[9.94, 0.0, 0.0], [0.0, 6.204, 0.0], [0.0, 0.0, 21.993]], "symbols": ["Al", "N", "Al", "N", "Al", "N", "Al", "N", "Al", "N", "Al", "N", "Al", "N", "Al", "N", "Al", "N", "Al", "N", "Al", "N", "Al", "N", "Al", "N", "Al", "N", "Al", "N", "Ga", "N", "Al", "N", "Al", "N", "Al", "N", "Al", "N", "Al", "N", "Al", "N", "Al", "N", "Al", "N", "Al", "N", "Al", "N", "Al", "N", "Al", "N", "Al", "N", "Al", "N", "Al", "N", "Ga", "N", "In", "N", "Al", "N", "Al", "N", "Al", "N", "Ga", "N", "Al", "N", "Al", "N", "Al", "N", "Al", "N", "Ga", "N", "Ga", "N", "Al", "N", "Al", "N", "In", "N", "Ga", "N", "Al", "N", "In", "N", "Al", "N", "Al", "N", "Al", "N", "Ga", "N", "Al", "N", "Al", "N", "Al", "N", "Al", "N", "Ga", "N", "Ga", "N", "Al", "N", "Al", "N", "In", "N", "Ga", "N", "Al", "N"], "positions_A": [[1.222, 0.0, 1.797], [3.11, -0.001, 1.767], [3.689, 1.546, 0.85], [0.635, 1.537, 0.894], [1.231, 4.658, 4.475], [3.124, 4.654, 4.478], [3.705, -0.002, 3.565], [0.629, -0.001, 3.581], [1.23, 3.1, 1.77], [3.118, 3.099, 1.758], [3.688, 4.655, 0.853], [0.638, 4.664, 0.9], [1.232, 1.544, 4.472], [3.124, 1.548, 4.473], [3.701, 3.101, 3.564], [0.69, 3.101, 3.57], [6.181, -0.001, 1.785], [8.08, 0.002, 1.78], [8.679, 1.539, 0.87], [5.575, 1.544, 0.897], [6.173, 4.654, 4.479], [8.064, 4.685, 4.483], [8.671, -0.001, 3.568], [5.592, -0.002, 3.574], [6.171, 3.1, 1.772], [8.063, 3.098, 1.719], [8.682, 4.662, 0.889], [5.571, 4.657, 0.902], [6.172, 1.548, 4.474], [8.062, 1.518, 4.474], [8.676, 3.101, 3.559], [5.598, 3.102, 3.571], [1.222, 3.1, 7.148], [3.115, 3.099, 7.182], [3.707, 4.652, 6.279], [0.633, 4.656, 6.263], [1.236, 1.579, 9.862], [3.131, 1.556, 9.934], [3.71, 3.091, 8.982], [0.642, 3.105, 8.93], [1.232, 0.002, 7.16], [3.124, 0.001, 7.184], [3.706, 1.551, 6.273], [0.635, 1.547, 6.258], [1.29, 4.63, 9.831], [3.179, 4.648, 9.908], [3.705, 0.011, 8.991], [0.708, 0.002, 8.971], [6.188, 3.097, 7.173], [8.088, 3.088, 7.134], [8.671, 4.651, 6.258], [5.597, 4.65, 6.279], [6.171, 1.558, 9.894], [8.053, 1.594, 9.876], [8.681, 3.088, 8.916], [5.583, 3.086, 8.965], [6.177, 0.005, 7.174], [8.069, 0.011, 7.101], [8.676, 1.55, 6.24], [5.592, 1.553, 6.269], [6.137, 4.649, 9.856], [7.994, 4.619, 9.692], [8.688, 6.224, 8.93], [5.588, 0.017, 8.975], [1.263, 0.023, 12.69], [3.37, 6.202, 12.693], [3.773, 1.559, 11.73], [0.594, 1.659, 11.603], [1.224, 4.662, 15.481], [3.121, 4.655, 15.485], [3.742, 6.194, 14.548], [0.594, 0.007, 14.666], [1.277, 3.092, 12.67], [3.22, 3.093, 12.691], [3.77, 4.638, 11.726], [0.769, 4.556, 11.586], [1.275, 1.548, 15.463], [3.164, 1.545, 15.468], [3.692, 3.107, 14.535], [0.663, 3.102, 14.547], [6.139, 0.014, 12.681], [8.021, 0.082, 12.798], [8.613, 1.575, 11.748], [5.639, 1.562, 11.709], [6.198, 4.644, 15.462], [8.13, 4.643, 15.46], [8.658, 0.005, 14.551], [5.592, 6.192, 14.492], [6.15, 3.09, 12.691], [8.0, 3.026, 12.824], [8.617, 4.638, 11.679], [5.664, 4.643, 11.708], [6.167, 1.561, 15.441], [8.079, 1.564, 15.347], [8.696, 3.1, 14.534], [5.546, 3.115, 14.479], [1.267, 3.132, 18.36], [3.368, 3.103, 18.273], [3.762, 4.657, 17.296], [0.608, 4.741, 17.231], [1.213, 1.536, 21.094], [3.107, 1.55, 21.026], [3.737, 3.1, 20.128], [0.572, 3.103, 20.326], [1.281, 6.192, 18.276], [3.221, 6.19, 18.261], [3.758, 1.538, 17.303], [0.785, 1.479, 17.227], [1.215, 4.667, 21.102], [3.107, 4.648, 21.03], [3.682, -0.005, 20.104], [0.644, 6.201, 20.143], [6.137, 3.12, 18.291], [8.016, 3.202, 18.442], [8.628, 4.664, 17.354], [5.625, 4.659, 17.323], [6.193, 1.535, 21.044], [8.135, 1.532, 21.062], [8.641, 3.12, 20.201], [5.595, 3.102, 20.099], [6.146, 6.184, 18.289], [7.995, 6.102, 18.441], [8.634, 1.54, 17.345], [5.65, 1.543, 17.34], [6.193, 4.666, 21.053], [8.13, 4.671, 21.105], [8.684, 6.183, 20.159], [5.547, -0.003, 20.073]]}, "run_times": ["r²SCAN+rVV10 relaxation of a strained layer in VASP, 2 runs (32 atoms): 672 to 1,854 s each on 16 vCPUs (Intel Xeon).", "r²SCAN and HSE06 levels of a strained layer in VASP, 2 runs (32 atoms): 1,072 to 1,942 s each on 16 vCPUs (AMD EPYC, Intel Xeon).", "r²SCAN levels of a strained layer, without and with spin–orbit coupling, in VASP, 2 runs (32 atoms): 326 to 574 s each on 16 vCPUs (Intel Xeon).", "r²SCAN relaxation of the superlattice in VASP (128 atoms): 783 s on 60 vCPUs (Intel Xeon)."]}